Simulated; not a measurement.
{"formula": "AgMg2InS4", "space_group": "I-42m", "property": "point defect", "of": {"defect": "Sn on In's site"}, "method": {"name": "r²SCAN supercell at one k-point, searched from several starting structures in PBEsol, corrected for its size, and set against HSE06's band edges", "program": "VASP 6.6.1, with our DFT code for the band edges and the permittivity, and pydefect 0.10.1 for the correction", "known_error": "Twenty donors' levels were 0.15 eV from measured ones on average, but the seven deeper than 0.1 eV were 0.4 off and the worst 1.4; formation energies were 0.5 eV off for Schottky and Frenkel pairs, nearly all in halides, and a like calculation of neutral oxygen vacancies was 0.8 eV off."}, "notes": ["Charges from +1 to −1 were calculated, in a supercell of 48 atoms whose images lie 10.8 Å apart. There, at one mean-value k-point, away from Γ, VASP relaxed ten defect structures with PBEsol, and then, with r²SCAN, the best at each charge that the defect held. A relaxation stops, often at its first step in the second functional, once it is predicted to gain under 4 meV more in the first or 8 meV in the second, and that gain is counted. One that runs out of steps may have up to 50 meV left. The size correction (after Kumagai and Oba) uses a static permittivity of 7.4 to 7.6 by axis.", "The remaining notes are on the crystal's structure and ground state.", "r²SCAN puts Cu's and Ag's filled d levels too high, so such a compound's gap is typically 0.6 to 1.1 eV too narrow, and can close."], "caution": "Some of these results are doubtful; see the notes after them.", "structure": {"cell": {"a": 5.797, "c": 11.238}, "sites": [["Ag", "2a", 0, 0, 0], ["Mg", "4d", 0, 0.5, 0.25], ["In", "2b", 0, 0, 0.5], ["S", "8i", 0.2429, 0.2429, 0.3698]], "relaxed_in": "r²SCAN", "starting_structure": "a calculated one from the Alexandria database"}, "values": {"host_band_gap_eV": 2.82, "stable_charges": [1, 0], "further_charges_may_be_stable": true, "transition_levels": [{"charges": "+1/0", "above_valence_band_eV": null, "below_conduction_band_eV": null}], "formation_energy_with_fermi_level_at_valence_band_top_eV": {"+1": -1.11, "0": null, "-1": 3.51}, "formation_energy_with_fermi_level_in_mid_gap_eV": 0.3, "growth_for_these_energies": {"favours_the_defect": "most", "chemical_potentials_from_elements_at_0_K_eV": {"Sn": -0.34, "In": -1.02}, "in_equilibrium_with": ["the phases into which the crystal would decompose, in its place", "elemental Ag", "solid AgInS₂ from the Materials Project", "solid AgInSnS₄ from the Materials Project"]}, "unpaired_electrons": {"+1": 0, "0": 1}}, "ground_state": {"method": "r²SCAN", "program": "our DFT code", "energy_above_hull_meV_per_atom": 15, "magnetic_order": "none"}, "notes_on_the_results": {"notes": ["Aligned by the mean electrostatic potential, HSE06's valence-band top lies 0.49 eV below r²SCAN's, and its conduction-band bottom 0.12 eV above r²SCAN's, whose gap is 2.21 eV with the supercell's settings. Unless it is said below, a deep level stays put while those edges move, so its depth changes by that edge's shift.", "It isn't known whether the defect can turn negative.", "At a charge of +1, it has 4 S at 2.42 Å, where In had 4 S at 2.47 Å. At a charge of 0 the defect has the localised electron. 30% of its orbital is on one Sn, with 55% in all on four S nearby. The Sn's 4 bonds to S, of 2.42 Å, lengthen by 0.16 Å.", "At a charge of −1 it or the atoms near it can rearrange, but the best such structure that was found misses being stable by 0.05 eV where it comes nearest: it has 4 S at 2.71 to 2.80 Å, where In had 4 S at 2.47 Å, and lies 0.3 Å off the site.", "These energies put the crystal 15 meV per atom above its competing phases of other formulas, which is within the functional's error, so it is taken as level with them, which narrows the chemical potentials' range or fixes them.", "The following capture's numbers are only for information, and aren't settled, since the energy of one of its two charges isn't. At a charge of 0 the defect can capture a hole from the valence-band top, which frees 1.75 eV. The atoms then move, by 2.6 amu^½ Å in mass-weighted distance, and give 0.65 eV to phonons, so the emission peaks at 1.10 eV. Of that relaxation, 0.12 eV is the correction for the cell's size, mostly for the ions' polarisation beyond it. The motion and its forces are only those within the cell. By the forces that set off that motion, the phonons' mean energy is 33 meV, and so the Huang–Rhys factor is 20. That makes the band 0.34 eV wide at half its height in the cold, and 0.46 eV at 300 K. The two states' parabolas cross 0.47 eV up, which is the classical barrier to capture without light. Any error in HSE06's gap passes into these energies.", "At a charge of 0 the electron is loosely trapped. In our tests such ones came out up to 1.1 eV deeper than in HSE06, so that charge's energy and levels aren't settled.", "These numbers aren't settled, and are only for information. With the Fermi level at the valence-band top, the formation energy came out at 0.64 eV at a charge of 0. A localised carrier's energy is from an orbital of the distorted cell without it, and moves with its band edge from r²SCAN to HSE06. Counted from the valence-band top, the runs put the level (+1/0) at 1.75 eV.", "With the Fermi level less than 1.11 eV above the valence-band top its energy is below zero, so it would form until it had pushed the Fermi level back.", "Only the nearest neighbours are listed, so longer bonds may be left out. HSE06 often makes so wide a gap too narrow, by a few tenths of an eV or, in the widest, by over 2 eV, so levels may lie further from one edge or both than is given, and one just inside the true gap may be missed. The edges' error also passes into the formation energies of charged states, and of those with a shallow or localised carrier."]}, "run_times": {"this_property": ["Our DFT code, r²SCAN single point (8 atoms, 75 k-points): 7 s on 4 vCPUs (AMD EPYC).", "Our DFT code, HSE06 single point (8 atoms, 75 k-points): 27 s on 16 vCPUs (AMD EPYC).", "Our DFT code, r²SCAN single point with band energies (8 atoms, 5×5×5 k-mesh, bands at 4 k-points): 8 s on 4 vCPUs (AMD EPYC).", "Our DFT code, r²SCAN DFPT Γ-point phonons, permittivity and Born charges with their ground state (8 atoms, 75 k-points, further k-points of its own for the field's response): 19 s on 16 vCPUs (AMD EPYC).", "pydefect, finite-size charge corrections, 14 runs: 2 to 3 s each on 4 vCPUs (AMD EPYC), summing to 31 s.", "Its runs, timed or not, include those on the perfect crystal, and any on an element, but not those behind its hull of competing phases."]}}